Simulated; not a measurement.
{"formula": "Li3Rh2PaS6", "space_group": "C2/m", "property": "relaxed structure and formation energy", "method": {"name": "r²SCAN", "program": "dft", "known_error": "On compounds of Pa to Cm in our tests, with or without rVV10, it missed over 50 measured formation enthalpies by 0.07 to 0.08 eV per atom and 147 volumes by 2.2% on average. Its competing phases and elements may have used any of our builds. Put on one zero, their energies agreed within 0.13 meV per atom in nine of ten, but about one magnetic run in fifty ended in another state."}, "notes": ["A learned potential took the relaxation's first steps, and DFT finished it. No distortion of lower symmetry was looked for, except any that an order of spins or orbitals brings, so the crystal may be unstable against one.", "The values with spin–orbit coupling rest on a further run, with no atom moved and the spins started along c. All the others leave it out. With Pa to Cm we haven't tested the coupling's effect on the formation energy against measurement, and it can differ much between functionals and between programs.", "The hull is built from a list of measured and predicted phases of these elements, in the same method. Most of those were relaxed by a learned potential and then loosely by DFT, which in a few left the potential's cell as it was.", "In our tests the cohesive energies of 22 transition metals missed by 0.4 eV per atom on average, and a compound carries its elements' errors in proportion.", "In our tests the cohesive energies of Th to Cm missed by up to 1 eV per atom.", "The states at the Fermi level are averaged over about 0.1 eV.", "A label such as Li1 counts that element's sites, in the structure's order.", "The formation energy is relative to bcc Li, fcc Rh, tetragonal Pa and orthorhombic S₈.", "Our list of phases has no other structure of this formula, so none was compared.", "Few compounds of Pa have been made, so a missing competing phase is likelier than usual.", "A partly filled 5f shell has several states in r²SCAN, and a calculation can end in one that is up to 0.1 eV per atom above the lowest, with another gap and another ranking of the magnetic orders.", "The moments on protactinium are the spins alone, without the orbital moment, which opposes the spin and is usually as large or larger. The real moments on protactinium, and their order, may be quite different, or they may vanish.", "Protactinium has no stable isotope, so this crystal is radioactive.", "The magnetic orders were compared without spin–orbit coupling, which is strong on Rh, and can change which is lowest.", "r²SCAN can give a metal moments that are too large, or that the real one lacks, and can choose the wrong order."], "caution": "Some of these results are doubtful; see the notes after them.", "structure": {"cell": {"a": 6.173, "b": 10.68, "c": 6.558, "beta": 108.14}, "sites": [["Li", "2a", 0, 0, 0], ["Li", "4g", 0, 0.3319, 0], ["Rh", "4h", 0, 0.1665, 0.5], ["Pa", "2d", 0, 0.5, 0.5], ["S", "4i", 0.219, 0, 0.7368], ["S", "8j", 0.2418, 0.1801, 0.2654]], "relaxed_in": "r²SCAN", "before_relaxation": {"source": "a calculated one from the Alexandria database", "space_group": "C2/m", "cell": {"a": 6.178, "b": 10.68, "c": 6.578, "beta": 108.08}, "sites": [["Li", "2a", 0, 0, 0], ["Li", "4g", 0, 0.3331, 0], ["Rh", "4h", 0, 0.1667, 0.5], ["Pa", "2d", 0, 0.5, 0.5], ["S", "4i", 0.2175, 0, 0.7362], ["S", "8j", 0.2415, 0.1804, 0.2656]]}}, "values": {"formation_energy_eV_per_atom": -1.252, "energy_above_hull_meV_per_atom": 68, "cohesive_energy_eV_per_atom": 4.56, "band_gap_eV": 0.0, "states_at_fermi_level_per_eV_per_atom": 0.22, "unenhanced_sommerfeld_coefficient_mJ_per_K2_per_mol_of_atoms": 0.52, "density_g_per_cm3": 5.25, "volume_Å3_per_atom": 17.12, "magnetic_order": "ferromagnetic", "kind_of_order_is_decided_in_this_method": false, "net_moment_μB_per_formula_unit": 2.0, "formation_energy_with_spin_orbit_eV_per_atom": -1.254, "band_gap_with_spin_orbit_eV": 0.0, "states_at_fermi_level_with_spin_orbit_per_eV_per_atom": 0.23, "dimensions_of_bonding": 3, "is_polar": false, "nearest_neighbours_Å": {"Rh–S": 2.46, "Li–S": 2.5, "Pa–S": 2.66}, "neighbours": {"Li1": "6 S (2 at 2.50 and 4 at 2.71 Å) [LiS₆ octahedron, angles 82 to 98°]", "Li2": "6 S (2 at 2.50, 2 at 2.70 and 2 at 2.71 Å) [LiS₆ octahedron, angles 82 to 99°]", "Rh": "6 S (4 at 2.46 and 2 at 2.47 Å) [RhS₆ octahedron, angles 87 to 97°]", "Pa": "6 S at 2.66 Å [PaS₆ octahedron]", "S1": "2 Rh at 2.47 Å, 3 Li (1 at 2.50 and 2 at 2.71 Å) and 1 Pa at 2.66 Å", "S2": "2 Rh at 2.46 Å, 3 Li (1 at 2.50, 1 at 2.70 and 1 at 2.71 Å) and 1 Pa at 2.66 Å"}, "shortest_distances_of_other_pairs_Å": {"Li–Li": 3.54, "Rh–Rh": 3.56, "Rh–Pa": 3.56, "Li–Rh": 3.72, "Li–Pa": 3.74}, "lowest_mixture_of_other_formulas": [{"formula": "Li3PaS4", "space_group": "P2/c", "share_of_atoms": 0.667, "formation_energy_eV_per_atom": -1.694, "structure_is_from": "Alexandria"}, {"formula": "Rh17S15", "space_group": "Pm-3m", "share_of_atoms": 0.232, "formation_energy_eV_per_atom": -0.553, "structure_is_from": "the Materials Project"}, {"formula": "Rh3S4", "space_group": "C2/m", "share_of_atoms": 0.101, "formation_energy_eV_per_atom": -0.619, "structure_is_from": "the Materials Project"}], "energy_above_that_mixture_meV_per_atom": 68}, "notes_on_the_results": {"notes": ["Through its 6 S, each Li shares edges with 6 Li, 4 Rh and 2 Pa, and corners with 4 Rh and 2 Pa. Through its 6 S, Rh shares edges with 6 Li, 3 Rh and 3 Pa, and corners with 6 Li. Through its 6 S, Pa shares edges with 6 Li and 6 Rh, and corners with 6 Li.", "The magnetic order is undecided, since the lowest states are too close to rank with confidence.", "It has no gap, as the valence and conduction bands overlap, by at least 0.42 eV. r²SCAN puts the filled 5f levels of protactinium too high and the empty ones too low, which can close a gap, and then makes its magnetic order unreliable.", "With spin–orbit coupling it has no gap, as the valence and conduction bands, of both spins together, overlap by at least 0.41 eV. Without it there is none, as they overlap by at least 0.42 eV. The two overlaps come from different k-points, so a change in them needn't all be the coupling's."]}, "run_times": {"relaxation_and_ground_state": ["The learned potential PET-MAD, first guess at the structure, which DFT may not use (12 atoms): 10 s on 4 vCPUs (Intel Xeon).", "r²SCAN single point, 2 runs (12 atoms): 7 s (45 k-points, spin-polarised) and 18 s (180 k-points, light settings) on 4 vCPUs.", "r²SCAN single point, 22 runs (spin-polarised): from 7 s (12 atoms, 180 k-points, light settings) to 66 s (24 atoms, 96 k-points, light settings) on 16 vCPUs, summing to 7.1 min.", "r²SCAN relaxation (12 atoms, 192 k-points, spin-polarised, 6 steps): 13 s on 16 vCPUs (AMD EPYC).", "r²SCAN single point with band energies, 5 runs (12 atoms, 512 k-points, spin-polarised): from 18 s (bands at 22 k-points) to 31 s (bands at 306 k-points) on 16 vCPUs (Intel Xeon), summing to 2.2 min.", "r²SCAN single point with density of states (12 atoms, 100 k-points, 800-point k-mesh for the density of states, spin-polarised): 13 s on 16 vCPUs (Intel Xeon).", "r²SCAN+SOC single point with density of states (12 atoms, 100 k-points, 800-point k-mesh for the density of states): 63 s on 16 vCPUs (Intel Xeon).", "r²SCAN+SOC single point with band energies (12 atoms, 100 k-points, bands at 19 k-points): 26 s on 16 vCPUs (Intel Xeon).", "Together these used 3.0 vCPU-hours."]}}